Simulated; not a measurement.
{"formula": "Zr4CoSn", "space_group": "P4/mcc", "property": "altermagnetism and spin splitting", "method": {"name": "r²SCAN", "program": "dft", "known_error": "Its classing of a given order agreed with a second analysis for all 137 antiferromagnets in our tests, so it is as sure as the calculated order and structure."}, "notes": ["In the calculated order, spins are opposed in half of the Co–Co pairs at 2.82 Å. The real crystal's pattern can be another.", "The values leave out spin–orbit coupling.", "The remaining notes are on the crystal's structure and ground state.", "r²SCAN puts the magnetic metals Cr, Fe and Co too low in energy beside many of their compounds, so one that has been made can seem unstable, most of all where that element is among its competing phases."], "caution": "The crystal's structure or ground state is in some doubt; see the notes after the results.", "values": {"is_altermagnet": false, "largest_spin_moment_within_a_sphere_μB": 0.31}, "structure": {"cell": {"a": 6.661, "c": 5.645}, "sites": [["Zr", "8m", 0.1398, 0.3169, 0], ["Co", "2a", 0, 0, 0.25], ["Sn", "2c", 0.5, 0.5, 0.25]], "relaxed_in": "r²SCAN", "starting_structure": "a calculated one from the Alexandria database"}, "ground_state": {"method": "r²SCAN", "program": "dft", "energy_above_hull_meV_per_atom": 88, "magnetic_order": "antiferromagnetic", "kind_of_order_is_decided_in_this_method": false}, "notes_on_the_results": {"notes": ["It isn't an altermagnet, since a translation takes one spin's atoms to the other's, which makes the two spins' bands the same at every k-point. None of the orders that were searched is one.", "The remaining notes are on the crystal's structure and ground state.", "The magnetic order is undecided, since the lowest states are too close to rank with confidence. DFT often gives a metal weak moments that the real one lacks, so this one's may not be real."]}}